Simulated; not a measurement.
{"formula": "Zr2Sn", "space_group": "P4/nmm", "property": "relaxed structure and formation energy", "method": {"name": "r²SCAN", "program": "dft", "known_error": "On alloys and other crystals with few anions or none in our tests, it missed measured formation enthalpies by 0.05 eV per atom and volumes by 1.5% on average. Its competing phases and elements may have used any of our builds. Put on one zero, their energies agreed within 0.13 meV per atom in nine of ten, but about one magnetic run in fifty ended in another state."}, "notes": ["A learned potential took the relaxation's first steps, and DFT finished it. No distortion of lower symmetry was looked for, except any that an order of spins or orbitals brings, so the crystal may be unstable against one.", "The values with spin–orbit coupling rest on a further run, with no atom moved and the spins started along c. All the others leave it out.", "The hull is built from a list of measured and predicted phases of these elements, in the same method. Most of those were relaxed by a learned potential and then loosely by DFT, which in a few left the potential's cell as it was.", "In our tests the cohesive energies of 22 transition metals missed by 0.4 eV per atom on average, and a compound carries its elements' errors in proportion.", "The states at the Fermi level are averaged over about 0.1 eV.", "A label such as Zr1 counts that element's sites, in the structure's order.", "The formation energy is relative to ω-Zr (lower in r²SCAN than its usual form) and grey Sn.", "r²SCAN puts grey tin, the reference for Sn, about 0.1 eV per atom too far below white tin, the metal (against the real difference in Mehl et al., arXiv:2010.07168). So a metal's formation energy can be about 0.1 eV too high for each Sn atom, as our fit to measured intermetallics also finds, with a wide scatter. That changes its energy above the hull only where elemental Sn is a competing phase."], "caution": "Some of these results are doubtful; see the notes after them.", "values": {"formation_energy_eV_per_atom": -0.52, "energy_above_hull_meV_per_atom": 43, "cohesive_energy_eV_per_atom": 5.4, "band_gap_eV": 0.0, "states_at_fermi_level_per_eV_per_atom": 0.6, "unenhanced_sommerfeld_coefficient_mJ_per_K2_per_mol_of_atoms": 1.41, "density_g_per_cm3": 7.23, "volume_Å3_per_atom": 23.04, "magnetic_order": "antiferromagnetic", "kind_of_order_is_decided_in_this_method": false, "net_moment_μB_per_formula_unit": 0.0, "formation_energy_with_spin_orbit_eV_per_atom": -0.522, "band_gap_with_spin_orbit_eV": 0.0, "states_at_fermi_level_with_spin_orbit_per_eV_per_atom": 0.6, "dimensions_of_bonding": 3, "is_polar": false, "nearest_neighbours_Å": {"Zr–Zr": 2.93, "Zr–Sn": 2.95}, "neighbours": {"Zr1": "8 Zr (4 at 2.93 and 4 at 3.55 Å) and 4 Sn at 3.05 Å [distorted cuboctahedron]", "Zr2": "5 Sn (1 at 2.95 and 4 at 3.00 Å) and 8 Zr (4 at 3.55 and 4 at 3.72 Å)", "Sn": "9 Zr (1 at 2.95, 4 at 3.00 and 4 at 3.05 Å)"}, "lowest_mixture_of_other_formulas": [{"formula": "Zr5Sn3", "space_group": "P6_3/mcm", "share_of_atoms": 0.889, "formation_energy_eV_per_atom": -0.633, "structure_is_from": "the Materials Project"}, {"formula": "Zr", "share_of_atoms": 0.111}], "energy_above_that_mixture_meV_per_atom": 43}, "structure": {"origin_choice": 2, "cell": {"a": 4.138, "c": 8.074}, "sites": [["Zr", "2a", 0.75, 0.25, 0], ["Zr", "2c", 0.25, 0.25, 0.3573], ["Sn", "2c", 0.25, 0.25, 0.7233]], "relaxed_in": "r²SCAN", "before_relaxation": {"source": "a calculated one from the Alexandria database", "space_group": "P4/nmm", "origin_choice": 2, "cell": {"a": 4.137, "c": 8.101}, "sites": [["Zr", "2a", 0.75, 0.25, 0], ["Zr", "2c", 0.25, 0.25, 0.3579], ["Sn", "2c", 0.25, 0.25, 0.7231]]}}, "notes_on_the_results": {"notes": ["Another structure of this formula, one built by analogy with a form of Ti₂Sn, in space group P6_3/mmc, lies 13 meV per atom below the crystal. That structure has a formation energy of −0.533 eV per atom and 22.1 Å³ per atom, and is listed with 6 atoms in its primitive cell. On its own mesh of k-points, that structure's gap is zero in r²SCAN.", "The magnetic order is undecided, since the lowest states are too close to rank with confidence. Only some starts reach its moments, and DFT often gives such a metal moments that the real one lacks, so this one's may not be real.", "In its magnetic order, a distortion strains the crystal by up to 0.5% and shifts atoms by up to 0.01 Å, which is averaged out in the structure that is given."]}, "run_times": {"relaxation_and_ground_state": ["The learned potential PET-MAD, first guess at the structure, which DFT may not use (6 atoms): 10 s on 4 vCPUs (AMD EPYC).", "r²SCAN single point, 13 runs: from 8 s (6 atoms, 288 k-points, light settings) to 39 s (12 atoms, 144 k-points, spin-polarised, light settings) on 4 vCPUs (Intel Xeon), summing to 3.8 min.", "r²SCAN single point, 3 runs (12 atoms, spin-polarised, light settings): from 11 s (147 k-points) to 20 s (144 k-points) on 16 vCPUs, summing to 50 s.", "r²SCAN relaxation, 5 runs (spin-polarised): from 6 s (6 atoms, 294 k-points, 5 steps) to 80 s (12 atoms, 400 k-points, 4 steps) on 16 vCPUs, summing to 2.8 min.", "r²SCAN single point with band energies (12 atoms, 400 k-points, bands at 261 k-points, spin-polarised): 80 s on 16 vCPUs (Intel Xeon).", "r²SCAN single point with density of states (12 atoms, 80 k-points, 640-point k-mesh for the density of states, spin-polarised): 28 s on 16 vCPUs (Intel Xeon).", "r²SCAN+SOC single point with density of states (12 atoms, 80 k-points, 640-point k-mesh for the density of states): 2.7 min on 16 vCPUs (Intel Xeon).", "Together these used 2.4 vCPU-hours."]}}